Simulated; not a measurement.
{"formula": "ScMgAu2Ga2", "space_group": "P-3m1", "property": "electric field gradients and quadrupole couplings", "method": {"name": "r²SCAN", "program": "dft", "known_error": "These runs use's own PAW data, which differ from the ground state's."}, "notes": ["The gradients are for atoms at rest. Vzz is the tensor's principal value of largest size. A coupling is the size of eQVzz/h, for the isotope's tabulated quadrupole moment Q (Stone, IAEA, INDC(NDS)-0833, 2021).", "Spin–orbit coupling is left out, which can move the gradients at and beside Au. In our tests it moved some heavy elements' by next to nothing, and Bi's in Bi₂Se₃ by over half."], "caution": "Some of these results are doubtful; see the notes after them.", "structure": {"cell": {"a": 4.435, "c": 6.315}, "sites": [["Sc", "1a", 0, 0, 0], ["Mg", "1b", 0, 0, 0.5], ["Au", "2d", "1/3", "2/3", 0.2433], ["Ga", "2d", "1/3", "2/3", 0.7594]], "relaxed_in": "r²SCAN", "starting_structure": "a calculated one from the Alexandria database"}, "values": {"sites": {"Sc": {"Vzz_1e21_V_per_m2": 0.1, "asymmetry": 0.0, "isotope": "45Sc", "quadrupole_coupling_size_MHz": 0.539, "highest_NQR_line_MHz": 0.115}, "Mg": {"Vzz_1e21_V_per_m2": -0.68, "asymmetry": 0.0, "isotope": "25Mg", "quadrupole_coupling_size_MHz": 3.26, "highest_NQR_line_MHz": 0.979}, "Au": {"Vzz_1e21_V_per_m2": 32.1, "asymmetry": 0.0, "Vzz_axis": "along c", "isotope": "197Au", "quadrupole_coupling_size_MHz": 424, "highest_NQR_line_MHz": 212}, "Ga": {"Vzz_1e21_V_per_m2": 14.2, "asymmetry": 0.0, "isotope": "69Ga", "quadrupole_coupling_size_MHz": 58.9, "highest_NQR_line_MHz": 29.4}}}, "ground_state": {"method": "r²SCAN", "program": "dft", "energy_above_hull_meV_per_atom": 2, "magnetic_order": "none"}, "notes_on_the_results": {"notes": ["By Löwdin's projections in the DFT code, Au's d orbitals hold 9.59 electrons, and dxy + dx²−y² − (dxz + dyz)/2 − dz² is −0.06, with z along the axis of Vzz. These counts move charge from anions to cations, so they compare only between sites with like neighbours, and to about 0.03 electron. A positive imbalance makes Vzz more positive, but uneven p orbitals, which aren't counted, often outweigh it.", "The gradient at Au is less sure than the known error says. Those of linear gold(I) were 11 to 38% too small, and those of square-planar gold(III) up to 1.9 mm/s off, most of all where the measured one is near zero.", "At Sc, Mg and Ga, a coarser mesh of k-points may change the gradient by up to a quarter, or by 0.04 × 10²¹ V/m² where it is small."]}, "run_times": {"this_property": ["r²SCAN single point with electric field gradients (6 atoms, 4,500 k-points): 52 s on 4 vCPUs (Intel Xeon).", "r²SCAN single point with electric field gradients on a coarser k-mesh as a check (6 atoms, 1,960 k-points): 36 s on 4 vCPUs (Intel Xeon).", "r²SCAN single point (6 atoms, 972 k-points): 18 s on 4 vCPUs (AMD EPYC).", "Together these used 7.1 vCPU-minutes."]}}